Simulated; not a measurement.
{"formula": "VMo3P2", "space_group": "Immm", "property": "orbital make-up of the electronic states", "method": {"name": "r²SCAN, with Löwdin's projections of the states", "program": "our DFT code", "known_error": "In our tests on 61 crystals, our DFT code and VASP agreed within 0.05 eV on a centre and 1 point on a share nine times in ten, but another choice of orbitals often changes a share by 10 to 60% of itself, and typically moves a centre by 0.1 eV, or by 0.3 for an early metal's d and 0.7 for a metal's p."}, "notes": ["Our DFT code projects the states on free atoms' orbitals, made orthogonal by Löwdin's method, and our own script averages over energy, so counts and shares are approximate.", "A shell's centre is the mean energy of the middle 80% of its filled states, over all its element's atoms, and its marks are the means around their 10% and 90% points. Its count includes its share of the bonds, so a formally empty shell has one too.", "Energies are from the Fermi level, and states are counted down to −17 eV. A shell may have gaps between its marks, so its centre is a mean and needn't be a level. Weight in a distant band can pull a mark far out, and the centre too.", "Densities of states are of both spins, and are converged to about 5%, except beside narrow peaks and in dips. Those at the Fermi level are averaged over about 0.1 eV, so beside a steep edge they take in its tail.", "The rest of the states lies in shells that aren't named, such as most elements' outer s, or in no orbital, as between the atoms. Most metals' empty p shells aren't projected on, so their neighbours' counts and shares take in part of that weight."], "structure": {"cell": {"a": 3.147, "b": 4.02, "c": 13.001}, "sites": [["V", "2a", 0, 0, 0], ["Mo", "2c", 0.5, 0.5, 0], ["Mo", "4j", 0.5, 0, 0.3207], ["P", "4j", 0.5, 0, 0.1404]], "relaxed_in": "r²SCAN", "starting_structure": "a calculated one from the Alexandria database"}, "values": {"filled_shells": {"V 3d": {"electrons_per_atom": 4.1, "centre_eV": -2.56, "lower_mark_eV": -5.9, "upper_mark_eV": -0.5}, "Mo 4d": {"electrons_per_atom": 5.4, "centre_eV": -2.96, "lower_mark_eV": -6.6, "upper_mark_eV": -0.6}, "P 3p": {"electrons_per_atom": 3.5, "centre_eV": -5.3, "lower_mark_eV": -7.0, "upper_mark_eV": -2.8}}, "states_at_the_fermi_level_per_eV_per_atom": 0.49, "mean_states_per_eV_per_atom_in_ranges_from_the_fermi_level": {"−1.5 to 0 eV": 0.71, "−0.3 to 0 eV": 0.59, "0 to 0.3 eV": 0.47, "0 to 1.5 eV": 0.68}, "shares_at_the_fermi_level_percent": {"Mo 4d": 65, "V 3d": 24, "P 3p": 4, "the rest": 7}, "states_at_the_fermi_level_per_eV_per_atom_of_its_element": {"V 3d": 0.71, "Mo 4d": 0.64, "P 3p": 0.056}}, "ground_state": {"method": "r²SCAN", "program": "our DFT code", "energy_above_hull_meV_per_atom": 76, "magnetic_order": "none"}, "notes_on_the_results": {"notes": ["Within 1.5 eV of the Fermi level the density of states, per eV and atom and averaged over about 0.1 eV, is highest (1.09) at −0.75 eV. It stays above half of that from −1.48 to −0.12 eV. Within 1.5 eV of the Fermi level it is lowest (0.47) at +0.30 eV."]}, "run_times": {"this_property": ["Our DFT code, r²SCAN single point with density of states (6 atoms, 12×12×12 k-mesh, 21×21×21 k-mesh for the density of states): 36 s on 16 vCPUs (Intel Xeon)."]}}